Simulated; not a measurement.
{"formula": "Ba2RhPt3As4", "space_group": "P-4m2", "property": "optical response and colour of a metal", "method": {"name": "r²SCAN", "program": "dft", "known_error": "In our tests on 21 metals, its reflectance near 633 nm missed the measured one by 4 percentage points in the median, but by 19 to 28 in copper, TiN and AuAl₂, and in an earlier test by 38 in VN."}, "notes": ["The spectrum is that of independent particles, without local fields or spin–orbit coupling. The free electrons' damping isn't calculated, but taken as 0.1 eV. The transitions between bands are smeared by 0.1 eV, and their lifetimes, which would smooth peaks and dips, are left out.", "A reflectance is a flat surface's at normal incidence, and the colour is that of its mirror reflection in daylight. They and ε are means over polarisations. The film is free-standing and has that mean ε, and the sunlight is AM1.5G. The sphere is far smaller than the wavelength, and a value for a range is a mean over photon energy.", "The lowest plasmon is taken as the first energy at which ε₁ rises through zero with an ε₂ under 2, or under 5 if that zero is sharp. The strongest peak of energy loss can lie far higher. Over 8 eV ε₁ often grazes zero, so the plasmon can be many eV wide, and another zero could have counted. Its energy hasn't been tested against measurement."], "values": {"unscreened_plasma_energy_of_free_electrons_eV": 4.16, "least_unscreened_plasma_energy_over_polarisations_eV": 1.71, "polarisation_of_plasmon_and_onset": "across c", "lowest_plasmon_eV": 12.96, "interband_onset_eV": null, "reflectance_percent": {"450 nm": 33, "550 nm": 39, "633 nm": 51, "650 nm": 53}, "permittivity_at_633_nm": {"ε1": -3.4, "ε2": 10}, "interband_ε2": {"0.5 eV": 38, "0.75 eV": 22, "1 eV": 22, "1.25 eV": 20, "1.5 eV": 21, "2 eV": 9.6, "3 eV": 8.2, "5 eV": 7.7}, "plasmonic_quality_−ε1/ε2_at_633_nm": 0.33, "colour_CIELAB": {"L*": 71, "a*": 4, "b*": 9, "C*": 10}, "sunlight_absorbed_by_an_opaque_piece_percent": 47, "daylight_through_a_10_nm_film_percent": 43, "width_of_hyperbolic_range_eV": 0.0, "absorption_of_a_small_sphere_in_water_um2_per_um3": {"400 to 700 nm": 22, "700 to 1350 nm": 7.2}, "mean_interband_ε2_from_800_to_2500_nm": 23}, "structure": {"cell": {"a": 4.561, "c": 10.048}, "sites": [["Ba", "2g", 0, 0.5, 0.2545], ["Rh", "1a", 0, 0, 0], ["Pt", "1b", 0.5, 0.5, 0], ["Pt", "2g", 0, 0.5, 0.6112], ["As", "1c", 0.5, 0.5, 0.5], ["As", "1d", 0, 0, 0.5], ["As", "2g", 0, 0.5, 0.8817]], "relaxed_in": "r²SCAN", "starting_structure": "a calculated one from the Alexandria database"}, "ground_state": {"method": "r²SCAN", "program": "dft", "energy_above_hull_meV_per_atom": 88, "magnetic_order": "none"}, "notes_on_the_results": {"notes": ["The free electrons' plasma energy is 4.16 eV (5.0 across c and 1.7 along c). The plasmon is given for light polarised across c, where the crystal conducts best. That polarisation's ε₁ first rises through zero at 2.21 eV, but with an ε₂ of 10 that is too damped to count as a plasmon. The lowest zero that is sharp, or has little loss, is the plasmon at 12.96 eV.", "Up to 8 eV, the mean ε₂ of the transitions between bands has a local peak of 8.5 at 5.7 eV. For light polarised across c, the ε₂ of the transitions between bands is already over 1 at 0.3 eV, the lowest energy that is looked at, so no onset is given. A clear window, in which it stays under 1 just above the plasmon, is looked for only where the plasmon lies under 5 eV.", "At 633 nm, depending on the polarisation, it reflects 49% across c and 55% along c, a contrast of 5 points by the unrounded values.", "The absorption of a small sphere of it in water has no strong, clear peak between 0.5 and 5 eV. The sphere's plasmon needs ε₁ near −3.5 and a small ε₂.", "From 6.33 eV to 7.78 eV, ε₁ is negative for one polarisation and positive for another, and that is the widest of several such stretches. But to count as hyperbolic it has to be larger in size than ε₂ in both, and no such range is 0.05 eV wide. Within that stretch it comes nearest at 7.53 eV, where ε is −1.2 + 6.4i across c and 1.4 + 7.5i along c."]}, "run_times": {"this_property": ["r²SCAN single point with independent-particle optics (10 atoms, 294 k-points, 147-point k-mesh for the optics, 168 bands, k·p interpolation between the k-points): 94 s on 4 vCPUs (Intel Xeon)."]}}